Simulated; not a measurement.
{"formula": "RbTl2(CO3)2", "space_group": "P-1", "property": "relaxed structure and formation energy", "method": {"name": "r²SCAN+rVV10", "program": "our DFT code", "known_error": "On layered crystals in our tests, it missed measured formation enthalpies by 0.08 eV per atom and volumes by 1.9% on average. Its competing phases and elements may have used any of our builds. Put on one zero, their energies agreed within 0.13 meV per atom in nine of ten, but about one magnetic run in fifty ended in another state."}, "notes": ["The values with spin–orbit coupling rest on a further run, with no atom moved. All the others leave it out. In our tests on six compounds, our DFT code and VASP differed by 0.01 eV per atom on average in the coupling's effect on the formation energy.", "The hull is built from a list of measured and predicted phases of these elements, in the same method. Most of those were relaxed by a learned potential and then loosely by DFT, which in a few left the potential's cell as it was.", "Without spin–orbit coupling, which lowers free atoms of Tl, Pb, Bi and Po, the cohesive energy is too high.", "The states at the Fermi level are averaged over about 0.1 eV.", "A label such as O1 counts that element's sites, in the structure's order.", "The formation energy is relative to bcc Rb, hcp Tl, graphite and O₂ molecules.", "Our list of phases has no other structure of this formula, so none was compared."], "caution": "Some of these results are doubtful; see the notes after them.", "values": {"formation_energy_eV_per_atom": -1.383, "energy_above_hull_meV_per_atom": 60, "cohesive_energy_eV_per_atom": 4.84, "band_gap_eV": 0.0, "states_at_fermi_level_per_eV_per_atom": 0.15, "unenhanced_sommerfeld_coefficient_mJ_per_K2_per_mol_of_atoms": 0.35, "density_g_per_cm3": 5.77, "volume_Å3_per_atom": 16.08, "magnetic_order": "none", "formation_energy_with_spin_orbit_eV_per_atom": -1.359, "band_gap_with_spin_orbit_eV": 0.0, "states_at_fermi_level_with_spin_orbit_per_eV_per_atom": 0.15, "dimensions_of_bonding": 3, "is_polar": false, "nearest_neighbours_Å": {"C–O": 1.27, "Tl–O": 2.33, "Rb–O": 2.85}, "neighbours": {"Rb": "8 O at 2.85 to 3.07 Å [distorted RbO₈ hexagonal bipyramid]", "Tl": "4 O at 2.33 to 2.74 Å and 2 Tl at 3.04 and 3.06 Å [TlO₄, with angles of 79 to 162°; 2 more O at 3.18 to 3.25 Å]", "C": "3 O (1 at 1.27, 1 at 1.28 and 1 at 1.32 Å)", "O1": "1 C at 1.32 Å, 2 Tl at 2.33 and 2.56 Å and 1 Rb at 3.00 Å", "O2": "1 C at 1.27 Å, 1 Tl at 2.74 Å and 2 Rb at 2.85 and 3.07 Å", "O3": "1 C at 1.28 Å, 1 Tl at 2.44 Å (C–O–Tl 121°) and 1 Rb at 2.87 Å"}, "shortest_distances_of_other_pairs_Å": {"Rb–C": 3.24}, "lowest_mixture_of_other_formulas": [{"formula": "Tl2CO3", "space_group": "C2/m", "share_of_atoms": 0.409, "formation_energy_eV_per_atom": -1.243, "structure_is_from": "the Materials Project"}, {"formula": "Rb2C2O5", "space_group": "P2_1", "share_of_atoms": 0.307, "formation_energy_eV_per_atom": -1.796, "structure_is_from": "our own calculations"}, {"formula": "RbTl(CO3)2", "space_group": "C2/c", "share_of_atoms": 0.227, "formation_energy_eV_per_atom": -1.476, "structure_is_from": "Alexandria"}, {"formula": "Tl2O3", "space_group": "Ia-3", "share_of_atoms": 0.057, "formation_energy_eV_per_atom": -0.844, "structure_is_from": "the Materials Project"}], "energy_above_that_mixture_meV_per_atom": 60}, "structure": {"cell": {"a": 4.771, "b": 5.711, "c": 7.782, "alpha": 70.99, "beta": 68.23, "gamma": 66.75}, "sites": [["Rb", "1a", 0, 0, 0], ["Tl", "2i", 0.2132, 0.1736, 0.428], ["C", "2i", 0.3644, 0.4224, 0.7326], ["O", "2i", 0.1435, 0.4261, 0.6676], ["O", "2i", 0.4334, 0.7946, 0.225], ["O", "2i", 0.3565, 0.6385, 0.7538]], "relaxed_in": "r²SCAN+rVV10", "before_relaxation": {"source": "a calculated one from the Alexandria database", "space_group": "P-1", "cell": {"a": 5.583, "b": 5.61, "c": 8.098, "alpha": 70.06, "beta": 70.11, "gamma": 60.61}, "sites": [["Rb", "1a", 0, 0, 0], ["Tl", "2i", 0.196, 0.1904, 0.4201], ["C", "2i", 0.4186, 0.4244, 0.7312], ["O", "2i", 0.2004, 0.3996, 0.7284], ["O", "2i", 0.3413, 0.7928, 0.265], ["O", "2i", 0.3949, 0.6663, 0.7317]]}}, "notes_on_the_results": {"notes": ["DFT reaches this structure both by itself and after a learned potential has taken the relaxation's first steps. No distortion of lower symmetry was looked for, except any that an order of spins or orbitals brings, so the crystal may be unstable against one.", "The crystal's relaxation moved far from the starting structure.", "Through its 4 O, Tl shares an edge with 1 Tl, and corners with 4 C. Through its 3 O, C shares corners with 4 Tl. That count leaves out Rb.", "The crystal's strongest bonds, judged by their lengths, formed layers before its relaxation, and now form a three-dimensional network. A bond that joins them, Tl–O, has shortened from 3.11 to 2.56 Å.", "No moments survive from a start with parallel spins.", "Its Fermi level lies about 1.2 eV below a gap of about 2.2 eV, with 1 hole between them for every 11 atoms."]}, "run_times": {"relaxation_and_ground_state": ["The learned potential PET-MAD, first guess at the structure, which DFT may not use (11 atoms): 14 s on 4 vCPUs (AMD EPYC).", "Our DFT code, r²SCAN+rVV10 single point, 5 runs (11 atoms): from 5 s (60 k-points, spin-polarised) to 34 s (594 k-points) on 16 vCPUs, summing to 62 s.", "Our DFT code, r²SCAN+rVV10 relaxation, 6 runs (11 atoms): from 16 s (90 k-points, 6 steps) to 99 s (245 k-points, spin-polarised, 19 steps) on 16 vCPUs, summing to 5.6 min.", "Our DFT code, r²SCAN+rVV10 single point with band energies (11 atoms, 280 k-points, bands at 650 k-points): 17 s on 16 vCPUs (Intel Xeon).", "Our DFT code, r²SCAN+rVV10 single point with density of states (11 atoms, 120 k-points, 960-point k-mesh for the density of states): 14 s on 16 vCPUs (Intel Xeon).", "Our DFT code, r²SCAN+rVV10+SOC single point with density of states (11 atoms, 120 k-points, 960-point k-mesh for the density of states): 56 s on 16 vCPUs (Intel Xeon).", "Together these used 2.2 vCPU-hours."]}}